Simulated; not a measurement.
{"formula": "BiInIrO6", "space_group": "P-31c", "property": "electronic permittivity and Born charges", "method": {"name": "HSE06 perturbation theory, with the ions held, on the structure from r²SCAN, in its magnetic order and averaged over that order's domains", "program": "dft", "known_error": "In our tests of HSE06 on 15 magnetic insulators, beside four in which it gave no value or didn't finish, the electronic permittivity was typically 6% from the measured one, and no crystal's mean error was much over 10%, except in two compounds of Eu, whose values were 20 and 51% too high, but no tested crystal had a moment on a 4d or 5d metal."}, "notes": ["HSE06, or a U, can also open a gap in a crystal that is really a metal, and an insulator's response then doesn't apply to it.", "The indices and the reflectance, at normal incidence, hold well below the gap and above the vibrations, and the polarisability is by Clausius and Mossotti's relation. A single permittivity is a mean over directions, and the single index and the reflectance follow from the mean electronic permittivity. The principal indices are listed lowest first, and the birefringence is their spread.", "Tensors have x along a and y in the plane of a and b, and a Born tensor is that of the atom at its site's listed position, with a row for each direction of the field.", "The structure's stability wasn't tested in HSE06.", "The remaining notes are on the crystal's structure and ground state.", "Without a U, r²SCAN can turn an insulating oxide or halide with moments into a metal.", "The magnetic orders were compared without spin–orbit coupling, which is strong on Ir, and can change which is lowest.", "r²SCAN can give a metal moments that are too large, or that the real one lacks, and can choose the wrong order."], "caution": "Some of these results are doubtful; see the notes after them.", "values": {"electronic_permittivity": 10.5, "refractive_index": 3.24, "principal_refractive_indices": [3.204, 3.204, 3.316], "birefringence": 0.112, "reflectance_below_the_gap": 0.279, "electronic_polarisability_Å3_per_formula_unit": 21.9, "electronic_permittivity_tensor": [[10.3, 0, 0], [0, 10.3, 0], [0, 0, 11.0]], "born_charges_e": [{"site": "Bi", "mean": 6.31, "tensor": [[5.83, -1.7, 0], [1.7, 5.83, 0], [0, 0, 7.28]]}, {"site": "In", "mean": 3.46, "tensor": [[4.58, 0, 0], [0, 4.58, 0], [0, 0, 1.24]]}, {"site": "Ir", "mean": 9.43, "tensor": [[9.5, 0, 0], [0, 9.5, 0], [0, 0, 9.29]]}, {"site": "O", "mean": -3.2, "tensor": [[-2.51, -0.86, -0.36], [-0.65, -4.13, -1.94], [-0.23, -2.67, -2.97]]}]}, "structure": {"cell": {"a": 5.416, "c": 9.487}, "sites": [["Bi", "2b", 0, 0, 0], ["In", "2c", "1/3", "2/3", 0.25], ["Ir", "2d", "2/3", "1/3", 0.25], ["O", "12i", 0.0308, 0.3784, 0.6357]], "relaxed_in": "r²SCAN", "starting_structure": "a calculated one from the Alexandria database"}, "ground_state": {"method": "r²SCAN", "program": "dft", "energy_above_hull_meV_per_atom": 60, "magnetic_order": "antiferromagnetic"}, "notes_on_the_results": {"notes": ["Those differ slightly, which adds to the error of any difference between the runs, and can by itself fail a check.", "The field's first k-mesh was too coarse, so HSE06's response is from a finer one.", "The crystal has no gap in r²SCAN, and a separate run found one of 0.66 eV in HSE06. Spin–orbit coupling, which is left out, may narrow or close this gap. In our tests on 266 insulators with bismuth, it took 0.45 eV off the gap in the median, and up to 1.7.", "Where the gap without exact exchange is narrow or closed, as it is here, HSE06's electronic permittivity can be far off. In our test on PbS, as HSE06 relaxed it, it was 24% too low.", "The remaining notes are on the crystal's structure and ground state.", "A non-collinear magnetic order, of which none was calculated, is likely to be lower."]}, "run_times": {"this_property": ["HSE06 single point (36 atoms, 16 k-points, spin-polarised): 5.5 min on 16 vCPUs (Intel Xeon).", "HSE06 DFPT permittivity and Born charges with their ground state (36 atoms, 16 k-points, spin-polarised): 92 min on 32 vCPUs (Intel Xeon).", "PBEsol+U single point, 6 runs (36 atoms, 24 k-points, spin-polarised): 40 to 69 s each on 4 vCPUs (Intel Xeon), summing to 5.4 min.", "PBEsol+U single point (36 atoms, 180 k-points, spin-polarised): 46 s on 16 vCPUs (Intel Xeon).", "PBEsol+U search for the lowest filling of the orbitals (36 atoms, 6 k-points, spin-polarised, light settings): 73 s on 4 vCPUs (Intel Xeon).", "PBEsol+U single point with band energies, 3 runs (36 atoms, 180 k-points, spin-polarised): from 54 s (bands at 22 k-points) to 2.0 min (bands at 134 k-points) on 16 vCPUs (Intel Xeon), summing to 3.8 min.", "HSE06 DFPT permittivity and Born charges with their ground state (36 atoms, 72 k-points, further k-points of its own for the field's response, spin-polarised): 3.0 h on 32 vCPUs (Intel Xeon).", "Together these used 150 vCPU-hours."]}}